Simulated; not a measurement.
{"formula": "FrTl5Cl6", "space_group": "C2/m", "property": "spin–orbit splittings at the band edges", "method": {"name": "r²SCAN with spin–orbit coupling", "program": "dft", "known_error": "In our tests on 11 semiconductors with no atom heavier than tellurium, r²SCAN's split-off energies were typically 5% under the measured ones (in Carrier and Wei, arXiv:cond-mat/0403409), while its gaps are usually too narrow, and its spin splittings have had only one test against measurement (Sakano et al., arXiv:1205.3005)."}, "notes": ["The bands, and so the gap, were made self-consistent with spin–orbit coupling, with no atom moved.", "The crystal has an inversion, which with time reversal keeps every level twofold, so no band's spins are split.", "Coordinates of k are in the reciprocal axes of the conventional cell.", "The remaining notes are on the crystal's structure and ground state.", "Nearly all the compounds of Fr from which the hull is built are copies of like elements' compounds, so a missing competing phase is likelier than usual.", "Without spin–orbit coupling, the gap in r²SCAN+rVV10 of a halide of Tl or Pb is typically about 10% too narrow.", "With spin–orbit coupling a gap in r²SCAN+rVV10 is usually too narrow, so it needn't be nearer the real one than the gap without."], "values": {"r²SCAN_gap_without_the_coupling_eV": 3.2, "r²SCAN_gap_with_the_coupling_eV": 2.95, "valence_top_at": "Γ", "conduction_bottom_at": "zone-boundary point k = (0, 1, 0)", "valence_spin_splitting_meV": 0, "valence_spin_splitting_coefficient_α_eV_Å": 0, "conduction_spin_splitting_meV": 0, "conduction_spin_splitting_coefficient_α_eV_Å": 0}, "structure": {"cell": {"a": 7.991, "b": 13.437, "c": 7.96, "beta": 108.52}, "sites": [["Fr", "2a", 0, 0, 0], ["Tl", "2d", 0, 0.5, 0.5], ["Tl", "4g", 0, 0.3291, 0], ["Tl", "4h", 0, 0.1586, 0.5], ["Cl", "4i", 0.2854, 0, 0.764], ["Cl", "8j", 0.2298, 0.3219, 0.7294]], "relaxed_in": "r²SCAN+rVV10", "starting_structure": "a guess, made by putting other elements into another crystal's structure, with its cell estimated from like compounds, by learned potentials and a fit to DFT's volumes"}, "ground_state": {"method": "r²SCAN+rVV10", "program": "dft", "energy_above_hull_meV_per_atom": 46, "magnetic_order": "none"}, "notes_on_the_results": {"notes": ["Without the coupling, neither edge is a threefold level that lies clear of the other bands, so no split-off energy is given."]}, "run_times": {"this_property": ["r²SCAN single point, 2 runs (12 atoms): 21 s (3×3×3 k-mesh) and 37 s (96 k-points) on 4 vCPUs (Intel Xeon).", "r²SCAN single point with band energies (12 atoms, 3×3×3 k-mesh, bands at 80 k-points): 13 s on 16 vCPUs (Intel Xeon).", "r²SCAN single point with band energies (12 atoms, 3×3×3 k-mesh, bands at 30 k-points): 40 s on 4 vCPUs (Intel Xeon).", "r²SCAN+SOC single point with band energies (12 atoms, 3×3×3 k-mesh, with a search for the band edges over many further k-points): 12 min on 16 vCPUs (Intel Xeon).", "Together these used 3.4 vCPU-hours."]}}